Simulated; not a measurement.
{"formula": "K2NbI4Br2", "space_group": "C2/m", "property": "magnetic ordering temperature, exchange couplings and magnons", "method": {"name": "r²SCAN+rVV10 fit to collinear orders' energies, with a classical Monte Carlo", "program": "The DFT code and UppASD 6.0.2", "known_error": "On insulators in our tests, it came within a quarter of the measured ordering temperature for 8 of 17, and was mostly too high."}, "notes": ["The couplings are from the energies of collinear orders, with the relaxed crystal held. 14 runs were made, in cells of up to 36 atoms. The k-meshes have 16 to 36 points.", "The magnons are from linear spin-wave theory without anisotropy.", "The Curie–Weiss temperature is much rougher than an ordering temperature, and can have the wrong sign where couplings compete.", "A coupling's neighbours are the number of such pairs that an atom of its first site has, on average.", "With the same couplings, quantum spins S would have mean-field and Curie–Weiss temperatures (S + 1)/S times as large as these classical ones.", "The values leave out spin–orbit coupling.", "The remaining notes are on the crystal's structure and ground state.", "Without a U, the gap in r²SCAN+rVV10 of a compound with moments on an open d shell can be several times too narrow.", "r²SCAN+rVV10 can choose the wrong magnetic order, or give one to a crystal that really has none."], "values": {"neel_temperature_K": 16, "mean_field_temperature_K": 23, "curie_weiss_temperature_K": -17, "model_keeps_the_order": true, "magnon_bandwidth_meV": 13, "fastest_magnon_speed_km_per_s": 9.6, "slowest_magnon_speed_km_per_s": 3.1, "mean_spins_with_what_they_induce_μB": {"Nb": 1.0}, "chief_couplings": [{"pair": "Nb–Nb", "distance_Å": 7.52, "neighbours": 2, "spins": "opposed", "J_meV": -0.07}, {"pair": "Nb–Nb", "distance_Å": 7.7, "neighbours": 4, "spins": "parallel", "J_meV": 0.17}, {"pair": "Nb–Nb", "distance_Å": 8.08, "neighbours": 4, "spins": "opposed", "J_meV": -1.25}]}, "structure": {"cell": {"a": 10.02, "b": 11.698, "c": 7.48, "beta": 131.76}, "sites": [["K", "4g", 0, 0.2259, 0], ["Nb", "2c", 0, 0, 0.5], ["I", "4h", 0, 0.2427, 0.5], ["I", "4i", 0.3005, 0, 0.9934], ["Br", "4i", 0.2019, 0, 0.407]], "relaxed_in": "r²SCAN+rVV10", "starting_structure": "a calculated one, made by putting other elements into a structure from the Materials Project or the Crystallography Open Database and relaxing it with the learned potential PET-OMat"}, "ground_state": {"method": "r²SCAN+rVV10", "program": "dft", "energy_above_hull_meV_per_atom": 3, "magnetic_order": "antiferromagnetic"}, "notes_on_the_results": {"notes": ["They are fitted to E = −Σ J e·e over pairs of unit vectors, so a positive J favours parallel spins. There are 4 couplings, out to 8.1 Å, which take in those of longer bonds. Of the couplings, 1 is too small to tell from none, and taken as none. The fit misses the energies by 0.04 meV per spin, where those energies span 5.7 meV per spin.", "All of one atom's couplings add up to: Nb +5.83 meV. In such a sum each counts as positive where it favours this order. In the model, parallel spins lie 5.2 meV per spin above this order, with the structure held.", "In the model this order is stable against every small turn, so no spiral, canting or other order lies lower."]}, "run_times": {"this_property": ["r²SCAN+rVV10 single point, 14 runs (spin-polarised): from 14 s (18 atoms, 36 k-points) to 56 s (36 atoms, 16 k-points) on 16 vCPUs (Intel Xeon), summing to 7.7 min.", "UppASD, classical Heisenberg Monte Carlo temperature scan with the model's ground state and spin waves (2 spins and 10 couplings per cell, supercells of some thousands of spins): 15 s on 16 vCPUs (Intel Xeon).", "Together these used 2.1 vCPU-hours."]}}